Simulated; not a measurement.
{"formula": "HfSnGe2O7", "space_group": "C2", "property": "dielectric response", "method": {"name": "r²SCAN perturbation theory, at 0 K", "program": "dft"}, "notes": ["The indices and the reflectance, at normal incidence, hold well below the gap and above the vibrations, and the polarisability is by Clausius and Mossotti's relation. A single permittivity is a mean over directions, and the single index and the reflectance follow from the mean electronic permittivity. The principal indices are listed lowest first, and the birefringence is their spread.", "Tensors have x along a and y in the plane of a and b, and a Born tensor is that of the atom at its site's listed position, with a row for each direction of the field. An element's sites are numbered in the structure's order.", "The listed frequencies are harmonic, at Γ and transverse, with each degenerate set given once, and a negative one is imaginary. Stability away from Γ wasn't calculated.", "The values leave out spin–orbit coupling.", "The remaining notes are on the crystal's structure and ground state.", "The gap in r²SCAN is typically 20 to 30% too narrow, by our tests."], "caution": "Some of these results are doubtful; see the notes after them.", "values": {"static_permittivity": null, "electronic_permittivity": 4.14, "ionic_permittivity": null, "refractive_index": 2.03, "principal_refractive_indices": [1.993, 2.029, 2.078], "birefringence": 0.085, "reflectance_below_the_gap": 0.116, "electronic_polarisability_Å3_per_formula_unit": 18.2, "static_permittivity_tensor": null, "electronic_permittivity_tensor": [[4.31, 0, 0.05], [0, 4.12, 0], [0.05, 0, 3.98]], "born_charges_e": [{"site": "Hf", "mean": 5.3, "tensor": [[6.01, 0, -0.34], [0, 5.26, 0], [0.04, 0, 4.62]]}, {"site": "Sn", "mean": 3.44, "tensor": [[3.97, 0, 0.7], [0, 3.51, 0], [0.7, 0, 2.85]]}, {"site": "Ge", "mean": 3.82, "tensor": [[3.73, 0.04, 0.12], [0.05, 3.61, 0.04], [-0.04, -0.07, 4.12]]}, {"site": "O1", "mean": -2.2, "tensor": [[-3.2, 0, 0.56], [0, -1.56, 0], [0.55, 0, -1.85]]}, {"site": "O2", "mean": -2.35, "tensor": [[-1.7, 0.02, -0.92], [0.14, -2.63, 0.25], [-0.96, 0.26, -2.73]]}, {"site": "O3", "mean": -2.36, "tensor": [[-2.3, 0.52, -0.24], [0.59, -2.74, 1.14], [-0.15, 1.04, -2.04]]}, {"site": "O4", "mean": -2.37, "tensor": [[-3.11, -0.14, 0.58], [0.02, -1.85, 0.82], [0.51, 0.77, -2.16]]}], "infrared_active_frequencies_cm-1": [-32, 75, 97, 132, 139, 146, 169, 189, 191, 221, 253, 272, 281, 293, 307, 315, 329, 368, 381, 382, 439, 446, 495, 697, 744, 745, 750, 766, 869, 886], "permittivity_that_each_adds": null, "other_optical_frequencies_cm-1": [], "highest_polar_longitudinal_frequency_cm-1": 909}, "structure": {"cell": {"a": 7.192, "b": 8.66, "c": 4.863, "beta": 100.42}, "sites": [["Hf", "2a", 0, 0, 0], ["Sn", "2a", 0, 0.4011, 0], ["Ge", "4c", 0.2193, 0.6819, 0.4315], ["O", "2b", 0, 0.6144, 0.5], ["O", "4c", 0.1253, 0.1972, 0.2472], ["O", "4c", 0.1869, 0.8484, 0.2246], ["O", "4c", 0.1981, 0.0314, 0.7528]], "relaxed_in": "r²SCAN", "starting_structure": "a calculated one from the Open Quantum Materials Database"}, "ground_state": {"method": "r²SCAN", "program": "dft", "energy_above_hull_meV_per_atom": 90, "magnetic_order": "none"}, "notes_on_the_results": {"notes": ["The static permittivity is too unsure to count as a result. A vibration at Γ is imaginary, at 32i cm⁻¹, so in r²SCAN the crystal would distort, unless zero-point motion or heat holds it. The ions' response holds only at a minimum. Moving the atoms along the vibration at 32i cm⁻¹ would lower the space group to P1. From the electrons and the real vibrations alone, the static permittivity would be 13.3 along b, and from 11.5 to 22.0 in the plane of a and c, with a mean of 15.6. That leaves out a polar vibration that came out imaginary or at zero, so a real crystal's value may be far higher for a field along that vibration's dipole.", "The lowest optical vibration's kinetic energy is 54% Sn, 35% O and 10% Ge, and the highest one's 97% O.", "By site, the lowest vibration's kinetic energy is 54% Sn, 20% O3, 11% O1 and 10% Ge."], "on_the_method": {"known_error": "In our tests against measurements, in r²SCAN, electronic permittivities under 5, in transition metals' compounds, were typically 10% off (4 crystals)."}}, "run_times": {"this_property": ["r²SCAN DFPT Γ-point phonons, permittivity and Born charges with their ground state (11 atoms, 75 k-points, further k-points of its own for the field's response): 24 s on 16 vCPUs (AMD EPYC).", "r²SCAN DFPT Γ-point phonons with their ground state (11 atoms, 288 k-points): 54 s on 16 vCPUs (AMD EPYC).", "Together these used 21 vCPU-minutes."]}}